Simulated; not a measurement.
{"formula": "CsSO3Cl", "space_group": "P2_1/c", "property": "band gap", "method": {"name": "HSE06, without phonons or spin–orbit coupling, but for the values that name the coupling", "program": "dft"}, "notes": ["Coordinates of k are in the reciprocal axes of the conventional cell."], "structure": {"cell": {"a": 8.191, "b": 8.209, "c": 8.159, "beta": 112.58}, "sites": [["Cs", "4e", 0.2365, 0.0883, 0.2218], ["S", "4e", 0.2085, 0.5578, 0.211], ["Cl", "4e", 0.4011, 0.6985, 0.4165], ["O", "4e", 0.0887, 0.6808, 0.105], ["O", "4e", 0.1387, 0.0462, 0.8123], ["O", "4e", 0.3151, 0.0255, 0.6313]], "relaxed_in": "r²SCAN", "starting_structure": "a guess, made by putting other elements into another crystal's structure, and relaxing or resizing it with learned potentials"}, "values": {"band_gap_eV": 6.23, "gap_type": "direct", "valence_top_at": "Γ", "conduction_bottom_at": "Γ", "least_direct_gap_eV": 6.23, "band_gap_with_spin_orbit_eV": 6.23}, "ground_state": {"method": "r²SCAN", "program": "dft", "energy_above_hull_meV_per_atom": 0, "band_gap_eV": 4.99, "magnetic_order": "none"}, "notes_on_the_results": {"notes": ["The valence bands are as high at a point near k = (0.2, 0, −0.5), to within 0.01 eV.", "Spin–orbit coupling doesn't change the gap in r²SCAN on this structure, and so is taken not to change HSE06's."], "on_the_method": {"known_error": "In our tests on 19 crystals other than halides to which it gave over 6 eV, HSE06 missed the measured gap, mostly an edge of absorption, by 0.65 eV on average, and was usually too narrow."}}, "run_times": {"this_property": ["HSE06 single point with band energies (24 atoms, 12 k-points, bands at 7 k-points): 15 s on 16 vCPUs (AMD EPYC).", "r²SCAN+SOC single point with band energies (24 atoms, 3×3×3 k-mesh, with a search for the band edges over many further k-points): 24 s on 16 vCPUs (Intel Xeon).", "Together these used 10 vCPU-minutes.", "Of these, the runs added for a study of the band edges with spin–orbit coupling (methods run: r²SCAN+SOC) used 6.4 vCPU-minutes.", "A calculation may also rest on runs that weren't added for it."]}}